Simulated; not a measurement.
{"formula": "Nd3FeO6", "space_group": "Cmc2_1", "property": "orbital make-up of the electronic states", "method": {"name": "r²SCAN+U (U = 2.5 eV on Fe), with Löwdin's projections of the states", "program": "our DFT code", "known_error": "In our tests on eleven compounds of Cr to Ni, VASP's U, which acts on other orbitals than our DFT code's, gave the d states 1 to 9 points more of the valence edge, in one made the lowest empty state another band's, and moved the d states' centre up by up to 0.4 eV and the anion's p down by up to 0.6 in the five where those were compared, while another choice of orbitals often changes a share by 10 to 60% of itself."}, "notes": ["Our DFT code projects the states on free atoms' orbitals, made orthogonal by Löwdin's method, and our own script averages over energy, so counts and shares are approximate.", "A shell's centre is the mean energy of the middle 80% of its filled states, over all its element's atoms, and its marks are the means around their 10% and 90% points. Its count includes its share of the bonds, so a formally empty shell has one too.", "What a shell has below the lowest energy that is counted, as in the 2s bands of N, O and F, is left out, so its count can be short.", "Energies are from the valence-band top, and states are counted down to −12 eV. A shell may have gaps between its marks, so its centre is a mean and needn't be a level. Weight in a distant band can pull a mark far out, and the centre too.", "The U lowers the filled states of the shell that it acts on and raises the empty ones, so these figures depend on its size.", "The shares of the highest filled and the lowest empty state are means over any states that are degenerate with them. Those within 0.3 eV can differ, since a flatter band nearby can outweigh that state.", "The rest of the states lies in shells that aren't named, such as most elements' outer s, or in no orbital, as between the atoms. Most metals' empty p shells aren't projected on, so their neighbours' counts and shares take in part of that weight.", "The d shell of Nd is wide enough to take in part of the neighbours' states, so its weight in the filled states can be too high.", "The remaining notes are on the crystal's structure and ground state.", "Nd is calculated as trivalent, with its 4f electrons held in the core, so their moment and levels are left out. Its PAW file is pslibrary's, regenerated with an added f projector that was set by agreement with VASP.", "In our tests on oxides, the gap in r²SCAN with a U missed measured ones by 0.5 eV on average, and was about as often too wide as too narrow.", "r²SCAN+U can choose the wrong magnetic order, or give one to a crystal that really has none."], "values": {"filled_shells": {"Nd 5d": {"electrons_per_atom": 1.2, "centre_eV": -2.32, "lower_mark_eV": -3.5, "upper_mark_eV": -1.1}, "Fe 3d": {"electrons_per_atom": 5.7, "centre_eV": -4.88, "lower_mark_eV": -5.9, "upper_mark_eV": -1.1}, "O 2p": {"electrons_per_atom": 4.9, "centre_eV": -1.79, "lower_mark_eV": -3.3, "upper_mark_eV": -0.5}}, "shares_within_0.3_eV_of_the_valence_band_top_percent": {"O 2p": 82, "Fe 3d": 13, "Nd 5d": 2, "the rest": 3}, "shares_within_0.3_eV_of_the_conduction_band_bottom_percent": {"Fe 3d": 76, "O 2p": 12, "Nd 5d": 9, "the rest": 3}, "shares_of_the_highest_filled_state_percent": {"O 2p": 85, "Fe 3d": 11, "Nd 5d": 2, "the rest": 3}, "shares_of_the_lowest_empty_state_percent": {"Fe 3d": 57, "Nd 5d": 24, "O 2p": 11, "the rest": 8}, "other_spins_edge_below_the_valence_band_top_eV": 0.25, "other_spins_edge_above_the_conduction_band_bottom_eV": 1.22, "top_and_bottom_have_opposite_spins": true}, "structure": {"cell": {"a": 9.221, "b": 11.562, "c": 5.634}, "sites": [["Nd", "4a", 0, 0.104, 0], ["Nd", "8b", 0.1926, 0.394, 0.0438], ["Fe", "4a", 0, 0.3082, 0.5759], ["O", "4a", 0, 0.2842, 0.2442], ["O", "4a", 0, 0.4586, 0.7152], ["O", "8b", 0.1544, 0.2393, 0.7469], ["O", "8b", 0.1598, 0.0132, 0.2731]], "relaxed_in": "r²SCAN+U (U = 2.5 eV on Fe)", "starting_structure": "a calculated one from the Materials Project"}, "ground_state": {"method": "r²SCAN+U", "program": "our DFT code", "energy_above_hull_meV_per_atom": 9, "magnetic_order_without_4f_moments": "ferromagnetic"}, "run_times": {"this_property": ["Our DFT code, r²SCAN+U single point with density of states (20 atoms, 80 k-points, 640-point k-mesh for the density of states, spin-polarised): 2.4 min on 16 vCPUs (AMD EPYC)."]}}